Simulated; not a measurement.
{"formula": "ScNi6Al6", "space_group": "Immm", "property": "electric field gradients and quadrupole couplings", "method": {"name": "r²SCAN", "program": "our DFT code", "known_error": "In our tests on 74 crystals, none a known magnet or with a U, 83 quadrupole couplings lay typically 10% from the measured ones, but small ones can be far off, and in four salts with nearly degenerate d orbitals Fe's Mössbauer splittings were mostly 1.6 to 3 times too large."}, "notes": ["The gradients are for atoms at rest. Vzz is the tensor's principal value of largest size. A coupling is the size of eQVzz/h, for the isotope's tabulated quadrupole moment Q (Stone, IAEA, INDC(NDS)-0833, 2021). A site's number counts its element's sites in the structure's order.", "The gradients are those of the magnetic state, whose order, uneven filling of the orbitals or slight distortion can give a site a gradient or an asymmetry that the structure's symmetry forbids. Where it makes a site's atoms differ, the largest is given. An NQR line leaves out the hyperfine field of that order, which would split it."], "caution": "Some of these results are doubtful; see the notes after them.", "structure": {"cell": {"a": 4.867, "b": 8.175, "c": 8.463}, "sites": [["Sc", "2a", 0, 0, 0], ["Ni", "4h", 0, 0.2659, 0.5], ["Ni", "8k", 0.25, 0.25, 0.25], ["Al", "4g", 0, 0.3366, 0], ["Al", "4i", 0, 0, 0.3446], ["Al", "4j", 0.5, 0, 0.1869]], "relaxed_in": "r²SCAN", "starting_structure": "a calculated one from the Alexandria database"}, "values": {"sites": {"Sc": {"Vzz_1e21_V_per_m2": -1.2, "asymmetry": 0.26, "isotope": "45Sc", "quadrupole_coupling_size_MHz": 6.4, "highest_NQR_line_MHz": 1.36}, "Ni1": {"Vzz_1e21_V_per_m2": -2.66, "asymmetry": 0.41, "isotope": "61Ni", "quadrupole_coupling_size_MHz": 10.4, "highest_NQR_line_MHz": 5.35}, "Ni2": {"Vzz_1e21_V_per_m2": -2.6, "asymmetry": 0.53, "isotope": "61Ni", "quadrupole_coupling_size_MHz": 10.2, "highest_NQR_line_MHz": 5.33}, "Al1": {"Vzz_1e21_V_per_m2": 0.35, "asymmetry": 0.77, "Vzz_axis": "along a", "isotope": "27Al", "quadrupole_coupling_size_MHz": 1.23, "highest_NQR_line_MHz": 0.339}, "Al2": {"Vzz_1e21_V_per_m2": -2.54, "asymmetry": 0.82, "Vzz_axis": "along b", "isotope": "27Al", "quadrupole_coupling_size_MHz": 9.0, "highest_NQR_line_MHz": 2.45}, "Al3": {"Vzz_1e21_V_per_m2": -2.98, "asymmetry": 0.71, "Vzz_axis": "along b", "isotope": "27Al", "quadrupole_coupling_size_MHz": 10.5, "highest_NQR_line_MHz": 2.93}}}, "ground_state": {"method": "r²SCAN", "program": "our DFT code", "energy_above_hull_meV_per_atom": 61, "magnetic_order": "ferromagnetic", "kind_of_order_is_decided_in_this_method": false}, "notes_on_the_results": {"notes": ["By Löwdin's projections, Al1's p orbital along the axis of Vzz holds 0.79 electrons, and the two across it 0.80 each on average; Al2's p orbital along the axis of Vzz holds 0.94 electrons, and the two across it 0.73 each on average; Al3's p orbital along the axis of Vzz holds 0.96 electrons, and the two across it 0.78 each on average. These counts move charge from anions to cations, so they compare only between sites with like neighbours, and to about 0.03 electron. In our tests such counts followed large changes of a gradient, but not always those of about 10%.", "The gradient at Ni1 and Ni2 is less sure than the known error says. In our repeats of gradients over 0.3 × 10²¹ V/m² that passed our other checks, our DFT code's and VASP's sizes differed by over a quarter at 17 of 48 sites of Ni and 12 of 44 of Ir, against 4% of all others.", "At Sc, Ni1 and Ni2, a coarser mesh of k-points may change the gradient by up to a quarter, or by 0.04 × 10²¹ V/m² where it is small.", "Where the asymmetry is near 1, Vzz's sign and axis say little.", "The remaining notes are on the crystal's structure and ground state.", "The magnetic order is undecided, since the lowest states are too close to rank with confidence. DFT often gives a metal weak moments that the real one lacks, so this one's may not be real."]}, "run_times": {"this_property": ["Our DFT code, r²SCAN single point with electric field gradients, 2 runs (13 atoms, spin-polarised): 49 s (540 k-points) and 84 s (1,215 k-points) on 16 vCPUs (AMD EPYC).", "Our DFT code, r²SCAN single point (13 atoms, 540 k-points, spin-polarised): 58 s on 16 vCPUs (AMD EPYC).", "Together these used 51 vCPU-minutes."]}}